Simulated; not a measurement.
{"formula": "RbBi(SCN)4", "space_group": "P2_12_12", "property": "orbital make-up of the electronic states", "method": {"name": "r²SCAN, with Löwdin's projections of the states", "program": "our DFT code", "known_error": "In our tests on 61 crystals, our DFT code and VASP agreed within 0.05 eV on a centre and 1 point on a share nine times in ten, but another choice of orbitals often changes a share by 10 to 60% of itself, and typically moves a centre by 0.1 eV, or by 0.3 for an early metal's d and 0.7 for a metal's p."}, "notes": ["Our DFT code projects the states on free atoms' orbitals, made orthogonal by Löwdin's method, and our own script averages over energy, so counts and shares are approximate.", "A shell's centre is the mean energy of the middle 80% of its filled states, over all its element's atoms, and its marks are the means around their 10% and 90% points. Its count includes its share of the bonds, so a formally empty shell has one too.", "What a shell has below the lowest energy that is counted, as in the 2s bands of N, O and F, is left out, so its count can be short.", "Energies are from the valence-band top, and states are counted down to −12 eV, or −17 for Rb 4p and Bi 6s. A shell may have gaps between its marks, so its centre is a mean and needn't be a level. Weight in a distant band can pull a mark far out, and the centre too.", "The shares of the highest filled and the lowest empty state are means over any states that are degenerate with them. Those within 0.3 eV can differ, since a flatter band nearby can outweigh that state.", "The rest of the states lies in shells that aren't named, such as most elements' outer s, or in no orbital, as between the atoms. Most metals' empty p shells aren't projected on, so their neighbours' counts and shares take in part of that weight.", "These states are calculated without spin–orbit coupling, which would split Bi 6p and Rb 4p.", "The remaining notes are on the crystal's structure and ground state.", "Without spin–orbit coupling, the gap in r²SCAN of a compound of Pb, Bi or Po can be far wider than the real one, as it is in PbTe and Bi₂Te₃.", "With spin–orbit coupling a gap in r²SCAN is usually too narrow, so it needn't be nearer the real one than the gap without."], "caution": "The crystal's structure or ground state is in some doubt; see the notes after the results.", "values": {"filled_shells": {"Rb 4p": {"electrons_per_atom": 6.0, "centre_eV": -9.37, "lower_mark_eV": -9.4, "upper_mark_eV": -9.3}, "Bi 6s": {"electrons_per_atom": 1.9, "centre_eV": -9.21, "lower_mark_eV": -10.7, "upper_mark_eV": -2.5}, "Bi 6p": {"electrons_per_atom": 1.6, "centre_eV": -4.53, "lower_mark_eV": -6.6, "upper_mark_eV": -0.9}, "C 2p": {"electrons_per_atom": 2.1, "centre_eV": -3.95, "lower_mark_eV": -5.2, "upper_mark_eV": -3.2}, "N 2p": {"electrons_per_atom": 3.8, "centre_eV": -3.33, "lower_mark_eV": -6.2, "upper_mark_eV": -0.3}, "S 3p": {"electrons_per_atom": 4.2, "centre_eV": -1.89, "lower_mark_eV": -5.8, "upper_mark_eV": -0.2}}, "shares_within_0.3_eV_of_the_valence_band_top_percent": {"S 3p": 70, "N 2p": 26, "Bi 6s": 1, "C 2p": 1, "Bi 6p": 1, "the rest": 2}, "shares_within_0.3_eV_of_the_conduction_band_bottom_percent": {"Bi 6p": 49, "C 2p": 25, "S 3p": 10, "N 2p": 6, "the rest": 10}, "shares_of_the_highest_filled_state_percent": {"S 3p": 71, "N 2p": 28, "the rest": 1}, "shares_of_the_lowest_empty_state_percent": {"Bi 6p": 50, "C 2p": 26, "S 3p": 8, "N 2p": 6, "the rest": 11}}, "structure": {"cell": {"a": 7.886, "b": 11.153, "c": 6.583}, "sites": [["Rb", "2a", 0, 0, 0.1547], ["Bi", "2b", 0, 0.5, 0.5347], ["C", "4c", 0.0427, 0.3657, 0.9444], ["C", "4c", 0.196, 0.7562, 0.614], ["N", "4c", 0.1263, 0.4001, 0.8056], ["N", "4c", 0.2161, 0.6516, 0.598], ["S", "4c", 0.0744, 0.6796, 0.1275], ["S", "4c", 0.1645, 0.8987, 0.6387]], "relaxed_in": "r²SCAN", "starting_structure": "a measured one from the Crystallography Open Database"}, "ground_state": {"method": "r²SCAN", "program": "our DFT code", "energy_above_hull_meV_per_atom": 250, "magnetic_order": "none"}, "notes_on_the_results": {"notes": ["The highest energy at which Rb 4p holds most of the states is −9.31 eV, and the next band begins 2.45 eV above that.", "The remaining notes are on the crystal's structure and ground state.", "The crystal's relaxation moved far from the starting structure."]}, "run_times": {"this_property": ["Our DFT code, r²SCAN single point with density of states (28 atoms, 48 k-points, 315-point k-mesh for the density of states): 73 s on 16 vCPUs (AMD EPYC)."]}}